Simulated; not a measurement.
{"formula": "Li2Ti6O13", "space_group": "C2/m", "property": "point defect", "of": {"defect": "Cl on O's site", "site": ["O", "4i", 0.1584, 0, 0.9049]}, "method": {"name": "r²SCAN supercell at one k-point, searched from several starting structures in PBEsol, relaxed in VASP, given its energies by single points in our DFT code, corrected for its size, and set against HSE06's band edges", "program": "VASP 6.6.1 for the supercells' structures, with our DFT code for their energies, our DFT code for the band edges and the permittivity, and pydefect 0.10.1 for the correction", "known_error": "Twenty donors' levels were 0.15 eV from measured ones on average, but the seven deeper than 0.1 eV were 0.4 off and the worst 1.4; formation energies were 0.5 eV off for Schottky and Frenkel pairs, nearly all in halides, and a like calculation of neutral oxygen vacancies was 0.8 eV off. All those tests but the oxygen vacancies' had VASP's energies for the supercells, and not our DFT code's. The cells weren't relaxed again in our DFT code, which would usually change the energies only slightly. A capture's relaxation and emission peak are more sensitive to that."}, "notes": ["The remaining notes are on the crystal's structure and ground state.", "In a wide-gap oxide of Ti, V, Nb, Ta, Mo or W, the gap in r²SCAN is typically 0 to 15% below the measured edge of absorption, by our tests."], "caution": "Some of these results are doubtful; see the notes after them.", "values": {"host_band_gap_eV": 4.63, "stable_charges": [1, 0], "further_charges_may_be_stable": true, "transition_levels": [{"charges": "+1/0", "above_valence_band_eV": 3.91, "below_conduction_band_eV": 0.72, "kind": "electron localised at the defect"}], "formation_energy_with_fermi_level_at_valence_band_top_eV": {"+1": -2.1, "0": 1.8, "-1": 7.2}, "formation_energy_with_fermi_level_in_mid_gap_eV": 0.21, "growth_for_these_energies": {"favours_the_defect": "most", "chemical_potentials_from_elements_at_0_K_eV": {"Cl": -2.36, "O": -3.68}, "in_equilibrium_with": ["the phases into which the crystal would decompose, in its place", "solid TiO₂ from the Materials Project", "solid Li₂TiO₃ from the Materials Project", "solid LiCl from the Materials Project", "solid Li₅Ti₇O₁₆ (structure by analogy)"]}, "unpaired_electrons": {"+1": 0, "0": 1}, "capture_of_a_carrier": {"charge_before": 0, "captures": "hole", "zero_phonon_line_eV": 3.91, "relaxation_energy_eV": 0.71, "mean_phonon_energy_meV": 85, "huang_rhys_factor": 8.3, "classical_barrier_to_nonradiative_capture_eV": 3.63, "emission_peak_if_radiative_eV": 3.2, "emission_width_at_300_K_eV": 0.6}}, "structure": {"cell": {"a": 15.377, "b": 3.743, "c": 9.163, "beta": 99.5}, "sites": [["Li", "4i", 0.049, 0, 0.7527], ["Ti", "4i", 0.115, 0, 0.0939], ["Ti", "4i", 0.167, 0, 0.4354], ["Ti", "4i", 0.2295, 0, 0.7711], ["O", "2a", 0, 0, 0], ["O", "4i", 0.0736, 0, 0.2879], ["O", "4i", 0.1292, 0, 0.6129], ["O", "4i", 0.1584, 0, 0.9049], ["O", "4i", 0.2389, 0, 0.2432], ["O", "4i", 0.2958, 0, 0.5725], ["O", "4i", 0.3531, 0, 0.8878]], "relaxed_in": "r²SCAN", "starting_structure": "a measured one from the Crystallography Open Database"}, "ground_state": {"method": "r²SCAN", "program": "our DFT code", "energy_above_hull_meV_per_atom": 27, "magnetic_order": "none"}, "notes_on_the_results": {"notes": ["Charges from +1 to −1 were calculated, in a supercell of 63 atoms whose images lie 9.5 Å apart. There, at one mean-value k-point, away from Γ, VASP relaxed 14 defect structures with PBEsol, and then, with r²SCAN, the best at each charge that the defect held. A relaxation stops, often at its first step in the second functional, once it is predicted to gain under 4 meV more in the first or 8 meV in the second, and that gain is counted. One that runs out of steps may have up to 50 meV left. The size correction (after Kumagai and Oba) uses a static permittivity of 15 to 43 by axis. Of three sites it is on the one that is lowest at a charge of +1, by 0.18 and 1.21 eV in PBEsol. Its other charges were started only there, and on another site its levels may differ. Of the seven sites that O has, only three were calculated.", "Aligned by the mean electrostatic potential, HSE06's valence-band top lies 0.66 eV below r²SCAN's, and its conduction-band bottom 0.57 eV above r²SCAN's, whose gap is 3.41 eV with the supercell's settings. Unless it is said below, a deep level stays put while those edges move, so its depth changes by that edge's shift.", "The formation energies and levels are from single points in our DFT code with r²SCAN, at the same k-point, on the structures that VASP relaxed: the perfect cell's and the defect's at charges of +1, 0 and −1, and also as the trapped electron distorts it. The elements' energies are our DFT code's too, as the chemical potentials are. The structures, the spins, the orbitals that decide which states count and the relaxation that follows a capture are VASP's. So are r²SCAN's own gap and band edges above, and the energy by which the perfect crystal traps a carrier, which therefore compares only roughly with the energies here.", "At the level (+1/0) the electron is localised on a single Ti (one with 1 Cl and 5 O neighbours). Its energy is taken from the orbital that it fills, in the distorted cell with that orbital empty, since r²SCAN would spread it out, and moves with the conduction-band bottom from r²SCAN to HSE06. It isn't known whether the defect can turn negative, since no starting structure put a second electron into the first one's distortion.", "At a charge of +1, it has 1 Li at 2.30 Å, 2 Ti at 2.34 to 2.42 Å and 3 O at 2.64 to 2.78 Å, where O had 2 Ti at 1.77 to 1.96 Å, 1 Li at 2.00 Å and 3 O at 2.64 to 2.72 Å, and lies 0.6 Å off the site, and one Li atom has moved 0.8 Å away from the defect's site. At a charge of 0 the defect has the localised electron. 77% of its orbital is on one Ti. The Ti's 5 bonds to O, of 1.89 to 1.97 Å, lengthen by between 0.02 and 0.09 Å, and its bond to Cl, of 2.34 Å, hardly changes.", "These energies put the crystal 27 meV per atom above its competing phases of other formulas, which is within the functional's error, so it is taken as level with them, which narrows the chemical potentials' range or fixes them.", "At a charge of 0 the defect can capture a hole from the valence-band top, which frees 3.91 eV. The atoms then move, by 1.1 amu^½ Å in mass-weighted distance, and give 0.71 eV to phonons, so the emission peaks at 3.20 eV. Of that relaxation, 0.35 eV is the correction for the cell's size, mostly for the ions' polarisation beyond it. The motion and its forces are only those within the cell. By the forces that set off that motion, the phonons' mean energy is 85 meV, and so the Huang–Rhys factor is 8.3. That makes the band 0.58 eV wide at half its height in the cold, and 0.60 eV at 300 K. The two states' parabolas cross 3.6 eV up, which is the classical barrier to capture without light. Any error in HSE06's gap passes into these energies. Stiff modes rule the phonons' mean energy, so the Huang–Rhys factor is a lower bound. The hole is taken from its band's edge, though by this method it first traps itself in this crystal, by 0.76 eV, which would lower the zero-phonon line by as much. In our tests in GaN, this method's emission peaks were 0.15 to 0.9 eV too low.", "At a charge of −1 the extra electrons spread widely from each of the search's usual starting structures that settled in PBEsol, whose conduction band lies too low. So four distorted starting structures were relaxed again at a k-point where that band lies 0.06 eV higher. None gave a settled structure with those electrons localised in the gap. A DX centre isn't ruled out.", "By this method an electron also traps itself in the perfect crystal, by 0.43 eV, so no more than the rest of its depth binds it to the defect.", "Cl₂ and O₂ are taken as no richer than at 1000 K and 1 bar, and all else is at 0 K. With the Fermi level less than 2.10 eV above the valence-band top its energy is below zero, so it would form until it had pushed the Fermi level back. The supercell's shape and volume were held, and the strain around this Cl reaches its images, so the formation energies may be too high or too low.", "At a charge of −1, where it isn't stable, the last carriers may be the band's own, which only so small a cell holds near the defect. Only the nearest neighbours are listed, so longer bonds may be left out. In such a compound of Ti, HSE06's gap may be too wide as well as too narrow, and the levels' depths err with it. The edges' error also passes into the formation energies of charged states, and of those with a shallow or localised carrier."]}, "run_times": {"this_property": ["Our DFT code, r²SCAN single point (21 atoms, 36 k-points): 12 s on 4 vCPUs (Intel Xeon).", "Our DFT code, HSE06 single point with band energies (21 atoms, 25 k-points, bands at 5 k-points): 92 s on 16 vCPUs (Intel Xeon).", "Our DFT code, r²SCAN single point with band energies (21 atoms, 80 k-points, bands at 4 k-points): 22 s on 4 vCPUs (Intel Xeon).", "Our DFT code, r²SCAN DFPT Γ-point phonons, permittivity and Born charges with their ground state (21 atoms, 36 k-points, further k-points of its own for the field's response): 48 s on 16 vCPUs (AMD EPYC).", "pydefect, finite-size charge corrections, 23 runs: 2 to 5 s each on 4 vCPUs, summing to 66 s.", "Our DFT code, r²SCAN single point, 5 runs (63 atoms, 1 k-point): from 12 s to 40 s (spin-polarised) on 4 vCPUs (Intel Xeon), summing to 1.9 min.", "Our DFT code, r²SCAN single point with band energies (21 atoms, 80 k-points, bands at 13 k-points): 15 s on 4 vCPUs (Intel Xeon).", "Its runs, timed or not, include those on the perfect crystal, and any on an element, but not those behind its hull of competing phases."]}}